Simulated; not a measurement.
{"formula": "Ti2PtGa", "space_group": "P4/mmm", "property": "magnetic ground state among collinear orders", "method": {"name": "r²SCAN", "program": "dft", "known_error": "On metals with no moment on V to Ni or in an f shell in our tests, it told rightly whether a magnet has a net moment or is an antiferromagnet in 4 of 7, gave moments to 7 of 18 that have no magnetic order, and made weak magnets' moments several times too large. Its competing phases and elements may have used any of our builds. Put on one zero, their energies agreed within 0.13 meV per atom in nine of ten, but about one magnetic run in fifty ended in another state."}, "notes": ["The moments are spins alone, and a site's is that within a sphere whose radius is about 0.4 of its atom's shortest bond.", "The values with spin–orbit coupling rest on a further run, with no atom moved and the spins started along c. All the others leave it out.", "r²SCAN can give a metal moments that are too large, or that the real one lacks, and can choose the wrong order."], "caution": "Some of these results are doubtful; see the notes after them.", "values": {"magnetic_order": "antiferromagnetic", "kind_of_order_is_decided_in_this_method": true, "net_moment_μB_per_formula_unit": 0.0, "site_moments_μB": {"Ti": [0.6, -0.6]}, "with_spin_orbit": {"sizes_of_spin_moments_μB": {"Ti": 0.55}}, "without_it_on_the_same_k_points": {"sizes_of_spin_moments_μB": {"Ti": 0.57}}, "list_of_orders": [{"order": "the ground state's order (spins opposed in half of the Ti–Ti pairs at 2.77 Å and all at 3.36 Å)", "energy_meV_per_magnetic_atom": -18.0}, {"order": "spins opposed in half of the Ti–Ti pairs at 2.77 Å and none at 3.36 Å (0.5 μB on Ti)", "energy_meV_per_magnetic_atom": -7.8}, {"order": "no moments", "energy_meV_per_magnetic_atom": 0}]}, "structure": {"cell": {"a": 3.365, "c": 5.581}, "sites": [["Ti", "2g", 0, 0, 0.247], ["Pt", "1c", 0.5, 0.5, 0], ["Ga", "1d", 0.5, 0.5, 0.5]], "relaxed_in": "r²SCAN", "starting_structure": "a calculated one from the Alexandria database"}, "ground_state": {"method": "r²SCAN", "program": "dft", "energy_above_hull_meV_per_atom": 109}, "notes_on_the_results": {"notes": ["By their coarse meshes of k-points, the list's energies can be several meV off.", "Another structure of this formula, one from Alexandria in space group P4/mmm too but with its atoms arranged differently, lies 98 meV per atom below the crystal.", "Spins are parallel out to 2.76 Å, and opposed in all of the Ti–Ti pairs at 2.82 Å and in all at 3.37 Å. The spins form (111) layers 1.1 Å apart, two up and two down.", "This is the lowest state found from 11 collinear starts. The list's distances and energies, per Ti, are from rougher runs with fewer k-points, on the structure relaxed from parallel spins. With the two compared states relaxed and with the full k-points, this state lies 17.6 meV per Ti below the state without moments."]}}